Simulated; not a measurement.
{"series": "Mn in place of Rh at the grain boundaries of RhAl (CsCl type)", "what_changes": "the boundary", "about": "These values are gathered from the members' own records, and the series may have further members that aren't given here. A pair of members is compared in the methods that have both. The methods disagree on it if two put it in opposite orders, each by more than any stated margin, and it's otherwise too close to tell if one is within that margin. Signs are counted likewise. A percentage is null where the mean size is within the margin. Agreement between methods doesn't show that they're right.", "quantities": [{"quantity": "segregation energy, in eV: the guest's lowest form at the boundary less its lowest in the bulk, so negative where it's bound", "methods_and_checks": ["r²SCAN relaxations, from a learned potential's search, with the other methods as single points on those structures, scaled to their own lattices. They're at 0 K, with one guest in a small periodic cell. A guest is kept to its named sort of site, in the bulk too, though it may prefer another. In our tests on 6 cases in conducting compounds, twice the area moved the lowest segregation energy by 0.03 eV on average (3% of the mean size, and at most 0.05 eV), and the change in the work of separation by 0.02 eV on average (2% of the mean size, and at most 0.03 eV). Harder searches on other potentials found a form over 0.05 eV lower, in the bulk or at the boundary, in 1 of 20 random cases, and on the faces in 1 of 20. The wider cells were of NiAl, RuAl and TiN, the searches were in those, ZrN and TaN, and neither had a silicide or an antisite. Too few measurements could be compared to pass or fail our segregation energies in conducting compounds. Against the only one, a loosely measured free energy in NiAl, r²SCAN bound the guest too strongly, by 438% of the measured size."], "members": [{"member": "Σ3 (112)[1-10] symmetric tilt boundary", "r²SCAN": -0.39, "PBEsol": 0.43, "RPBE": 0.1}, {"member": "Σ5 (310)[001] symmetric tilt boundary", "r²SCAN": -0.81, "PBEsol": 0.05, "RPBE": -0.27}, {"member": "Σ3 (111)[1-10] symmetric tilt boundary", "r²SCAN": -0.4, "PBEsol": 0.38, "RPBE": 0.03}], "agreement": {"margin": 0.05, "PBEsol against r²SCAN": {"on_each_member's_sign": {"agree": 0, "disagree": 2, "too_close_to_tell": 1}, "on_each_pair's_order": {"agree": 2, "disagree": 0, "too_close_to_tell": 1}, "mean_difference": 0.82, "mean_absolute_difference_as_percent_of_the_mean_size": 153.8, "mean_absolute_difference_in_changes_between_members_as_percent_of_their_mean_size": 19.0}, "RPBE against r²SCAN": {"on_each_member's_sign": {"agree": 1, "disagree": 1, "too_close_to_tell": 1}, "on_each_pair's_order": {"agree": 2, "disagree": 0, "too_close_to_tell": 1}, "mean_difference": 0.487, "mean_absolute_difference_as_percent_of_the_mean_size": 91.2, "mean_absolute_difference_in_changes_between_members_as_percent_of_their_mean_size": 26.2}}}, {"quantity": "change in the ideal work of separation, in eV for each guest, when the boundary is parted into two free faces, with the guest in its lowest form on or just under either face", "methods_and_checks": ["r²SCAN relaxations, from a learned potential's search, with the other methods as single points on those structures, scaled to their own lattices. They're at 0 K, with one guest in a small periodic cell. A guest is kept to its named sort of site, in the bulk too, though it may prefer another. In our tests on 6 cases in conducting compounds, twice the area moved the lowest segregation energy by 0.03 eV on average (3% of the mean size, and at most 0.05 eV), and the change in the work of separation by 0.02 eV on average (2% of the mean size, and at most 0.03 eV). Harder searches on other potentials found a form over 0.05 eV lower, in the bulk or at the boundary, in 1 of 20 random cases, and on the faces in 1 of 20. The wider cells were of NiAl, RuAl and TiN, the searches were in those, ZrN and TaN, and neither had a silicide or an antisite. Too few measurements could be compared to pass or fail our changes to cohesion in conducting compounds. r²SCAN had the right sign for 0 of 2 guests that mechanical tests find to strengthen NiAl's boundaries, or for 2 of 2 with the guest left where the cut finds it. No other compound was checked."], "members": [{"member": "Σ3 (112)[1-10] symmetric tilt boundary", "r²SCAN": -0.81, "PBEsol": -0.5, "RPBE": -0.43}, {"member": "Σ5 (310)[001] symmetric tilt boundary", "r²SCAN": -1.35, "PBEsol": -1.1, "RPBE": -0.89}, {"member": "Σ3 (111)[1-10] symmetric tilt boundary", "note": "Relaxed again without the guest, the host of the lowest form on the faces ends in another form, 0.24 eV below the clean parted cell in r²SCAN. The guest's energies there count from that host. If it takes that form only once the guest has gone, they're too high by as much. So its faces are metastable, and the value of a guest that disturbs them is unsure by up to about 0.3 eV. ", "r²SCAN": -1.42, "PBEsol": -1.03, "RPBE": -0.89}], "agreement": {"margin": 0.05, "PBEsol against r²SCAN": {"on_each_member's_sign": {"agree": 3, "disagree": 0}, "on_each_pair's_order": {"agree": 2, "disagree": 1}, "mean_difference": 0.317, "mean_absolute_difference_as_percent_of_the_mean_size": 26.5, "mean_absolute_difference_in_changes_between_members_as_percent_of_their_mean_size": 23.0}, "RPBE against r²SCAN": {"on_each_member's_sign": {"agree": 3, "disagree": 0}, "on_each_pair's_order": {"agree": 2, "disagree": 0, "too_close_to_tell": 1}, "mean_difference": 0.457, "mean_absolute_difference_as_percent_of_the_mean_size": 38.3, "mean_absolute_difference_in_changes_between_members_as_percent_of_their_mean_size": 24.6}}}]}